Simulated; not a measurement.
{"formula": "Ca11Au4In9", "space_group": "Cmmm", "property": "Mössbauer parameters", "of": {"nucleus": "197Au"}, "method": {"name": "r²SCAN", "program": "dft", "known_error": "Those of linear gold(I) were 11 to 38% too small, and those of square-planar gold(III) up to 1.9 mm/s off, most of all where the measured one is near zero."}, "notes": ["Spin–orbit coupling is left out, which can move the gradients at and beside Au and In. In our tests it moved some heavy elements' by next to nothing, and Bi's in Bi₂Se₃ by over half.", "The line was fitted to shifts from −1.47 to +2.45 mm/s, so one outside that range may be further off."], "structure": {"cell": {"a": 15.089, "b": 22.689, "c": 3.69}, "sites": [["Ca", "2a", 0, 0, 0], ["Ca", "4g", 0.3074, 0, 0], ["Ca", "4i", 0, 0.1604, 0], ["Ca", "4i", 0, 0.3734, 0], ["Ca", "8p", 0.2368, 0.174, 0], ["Au", "8q", 0.1544, 0.3979, 0.5], ["In", "2c", 0.5, 0, 0.5], ["In", "8q", 0.101, 0.2665, 0.5], ["In", "8q", 0.1482, 0.0693, 0.5]], "relaxed_in": "r²SCAN", "starting_structure": "a calculated one from the Alexandria database"}, "values": {"sites": {"Au": {"isomer_shift_mm_per_s": null, "quadrupole_splitting_mm_per_s": 3.87, "Vzz_1e21_V_per_m2": 35.2, "asymmetry": 0.48, "Vzz_axis": "along c"}}}, "ground_state": {"method": "r²SCAN", "program": "dft", "energy_above_hull_meV_per_atom": 2, "magnetic_order": "none"}, "notes_on_the_results": {"notes": ["The parameters are for atoms at rest. Velocities are for the γ ray of 77.3 keV. The splitting has the sign of eQVzz, for the ground level's tabulated quadrupole moment Q of +547 mb (Stone, IAEA, INDC(NDS)-0833, 2021).", "At Au the isomer shift comes out as +6.20 mm/s.", "By Löwdin's projections in the DFT code, Au's d orbitals hold 9.66 electrons, and dxy + dx²−y² − (dxz + dyz)/2 − dz² is −0.01, with z along the axis of Vzz. These counts move charge from anions to cations, so they compare only between sites with like neighbours, and to about 0.03 electron. A positive imbalance makes Vzz more positive, but uneven p orbitals, which aren't counted, often outweigh it.", "The isomer shift is against a source in Pt, from the density at the nucleus by a straight line that is fitted to the measured shifts of 12 sites. It misses those by nearly a fifth of their range, so the shift isn't given as a value."]}, "run_times": {"this_property": ["r²SCAN single point with electric field gradients (24 atoms, 288 k-points): 2.7 min on 4 vCPUs (Intel Xeon).", "r²SCAN single point with electric field gradients on a coarser k-mesh as a check (24 atoms, 168 k-points): 2.5 min on 4 vCPUs (Intel Xeon).", "r²SCAN single point (24 atoms, 168 k-points): 69 s on 16 vCPUs (Intel Xeon).", "Together these used 39 vCPU-minutes."]}}